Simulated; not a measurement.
{"formula": "Ba5Nb4O15", "space_group": "P-3m1", "property": "core-level shift in X-ray photoemission", "of": {"line": "Ba 3d", "reference": "barium, in space group 229"}, "method": {"name": "r²SCAN without spin–orbit coupling, with a core electron taken out of one atom in a supercell of 72 atoms, and the valence electrons relaxed (ΔSCF). Our own script subtracts the reference crystal's result", "program": "VASP 6.6.1, with our DFT code and pydefect 0.10.1 for a charged supercell's images", "known_error": "In our tests on 16 lines of oxides with a gap, 11 shifts were 0.4 to 1.5 eV above the measured ones, by 1.1 on average, and the others, which were Ti's and those of the narrow-gap Bi₂O₂Se, were up to 0.8 below them."}, "notes": ["The hole leaves the supercell charged. The screening part includes a correction of +0.43 eV for its periodic images, with the electrons' permittivity of 4.3 to 4.8 that our DFT code gives in r²SCAN.", "Counted from the valence band's top, as the known error's measurements of such crystals are too, a shift tells as much of that top as of the atom's charge. Counted from the Fermi level, as most spectra are, the line would lie higher by up to that top's real distance from the conduction band. The top is r²SCAN's, whose error differs between kinds of state, so a small shift between two crystals with unlike tops may be the functional's.", "The sites of Ba are numbered as the structure lists them, and a value without a site is the mean over its atoms.", "A positive shift is a higher binding energy than the reference's. The initial-state part is from the level's depth in the ground state, and the screening part is positive where the hole is screened less well than in the reference. Satellites, vibrations and surfaces are left out.", "The level's depth is from the crystal's own cell, and the screening part from two runs of the supercell with the same settings, with the hole and without. There the hole's atom is a species of its own, and the others may have softer PAW files.", "The reference was calculated at its measured structure.", "The remaining notes are on the crystal's structure and ground state.", "In a wide-gap oxide of Ti, V, Nb, Ta, Mo or W, the gap in r²SCAN is typically 0 to 15% below the measured edge of absorption, by our tests."], "structure": {"cell": {"a": 5.812, "c": 11.82}, "sites": [["Ba", "1a", 0, 0, 0], ["Ba", "2d", "1/3", "2/3", 0.2084], ["Ba", "2d", "1/3", "2/3", 0.5708], ["Nb", "2c", 0, 0, 0.3169], ["Nb", "2d", "1/3", "2/3", 0.8949], ["O", "3e", 0.5, 0, 0], ["O", "6i", 0.1634, 0.8366, 0.387], ["O", "6i", 0.1697, 0.8303, 0.8082]], "relaxed_in": "r²SCAN", "starting_structure": "a measured one from the Crystallography Open Database"}, "values": {"binding_energy_from_the_valence_band_top_eV": 777.64, "binding_energy_shift_eV": -2.86, "initial_state_part_eV": -4.71, "screening_part_eV": 1.85, "binding_energy_from_the_valence_band_top_by_site_eV": {"Ba1": 777.45, "Ba2": 777.36, "Ba3": 778.03}, "binding_energy_shift_by_site_eV": {"Ba1": -3.05, "Ba2": -3.14, "Ba3": -2.47}, "initial_state_part_by_site_eV": {"Ba1": -4.87, "Ba2": -4.99, "Ba3": -4.35}, "screening_part_by_site_eV": {"Ba1": 1.83, "Ba2": 1.84, "Ba3": 1.87}, "counted_from": "the valence band's top", "reference_counted_from": "the Fermi level"}, "ground_state": {"method": "r²SCAN", "program": "our DFT code", "energy_above_hull_meV_per_atom": 0, "magnetic_order": "none"}, "run_times": {"this_property": ["Our DFT code, r²SCAN DFPT permittivity and Born charges with their ground state (24 atoms, 36 k-points, 36-point k-mesh for the density and further k-points of its own for the field's response): 17 s on 16 vCPUs (AMD EPYC).", "pydefect, image-charge correction: 2 s on 4 vCPUs (AMD EPYC).", "Its runs, timed or not, include those on its reference."]}}